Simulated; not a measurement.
{"material": "amorphous La₀.₈Al₀.₂O₁.₅ on InGaAs₂", "family": "amorphous insulators on silicon, germanium and other cubic channels", "design": {"channel": "InGaAs2", "host": "La", "guest": "Al", "share": 0.2, "nitrogen": 0}, "what": "one periodic stack of amorphous La₀.₈Al₀.₂O₁.₅ and InGaAs₂(001), with two interfaces", "formula": "Al11Ga24In24La43As40O93", "method": "A stack is periodic, with two abrupt interfaces on InGaAs₂(001), and has no native oxide, interlayer, hydrogen or fixed charge. Both of the channel's faces end in Ga and In. The insulator has just enough extra anions to take the electrons of the faces' cut bonds. The channel is an unstrained, ordered cell of eight atoms, and not a random alloy. The insulator was melted and quenched between the faces by the learned potential PET-MAD, with every mass set to 25 u, under restraints that keep the channel whole, its back bonds free of anions, the anions apart and the film unpolarised. Then r²SCAN relaxed it for up to about eight steps at one k-point, with the channel's inner planes held, and lined up the two sides by the potentials at their atoms. The insulator's edges are medians over 6 cells of the glass alone, which PET-MAD quenched and r²SCAN relaxed. They are from PBE0 with 1/ε∞ of exact exchange, in one snapshot of PET-MAD's zero-point and 300 K vibrations. The channel's edges are HSE06's at r²SCAN's lattice, with the valence edge raised as spin–orbit coupling raises r²SCAN's. The code is our DFT code, but for the channel's lattice and spin–orbit shift and the glass's ε∞, which are VASP's.", "check_against_measurements": {"summary": "This method failed its check, against internal photoemission from one group on 12 channels and photoemission from seven groups on silicon. Between channels, a change in the insulator's conduction edge over the channel's valence edge was 0.68 eV off (root mean square), where 0.5 was allowed and predicting no change gives 0.70. A change of insulator was 0.69 eV off for electrons, against 0.64, and 0.87 for holes, against 0.92. Without silica, both were about twice as far off as predicting no change. Against internal photoemission, the conduction edges of insulators other than silica lay 0.5 eV too low on silicon, on average, and 0.5 eV too high on germanium. Barriers for holes were 0.7 eV too high on average, and Al₂O₃'s and HfO₂'s on silicon 0.9 to 2.3 eV too high. Nine of the alloy channels weren't compared, SiGe among them. The channel's gap, which the barrier for electrons subtracts, is unchecked, as are the density, the permittivity and the bonds.", "properties": {}}, "caveats": ["The potential feels no long-range field, and it sets where the ions near the interface end up, and so the interface's dipole. Melting eight pairs again in r²SCAN moved their mean barriers by up to 0.7 eV, and the standard errors leave that out.", "A stack has a gap if r²SCAN gives it over 0.3 eV at its one k-point. The others are averaged in, and the mean is unsound if they are the majority.", "By our own rule, a cell is partly crystallised if its cations' strongest Bragg peak is over half a perfect crystal's. Glassy ones have 0.15 to 0.4 of it, and some lie between.", "The hybrid's gaps of these glasses can miss those of real films by about 2 eV either way. Silica's is 9.9 eV against a measured 8.9 (Afanas'ev and Stesmans, 2000)."], "this_stack": {"electron_barrier_ev": 2.869, "hole_barrier_ev": 2.098, "r2scan_gap_at_one_k_point_ev": 1.547}, "mean_of_all_stacks": {"electron_barrier_ev": 2.986, "hole_barrier_ev": 1.981, "percent_with_a_gap": 100.0}, "partly_crystallised": false, "strongest_bragg_peak_of_the_cations": 0.3, "mean_atom_of_the_channel_faces": {"bonds_to_insulator_anions": 2.062, "bonds_to_insulator_cations": 0.0, "bonds_along_the_face": 0.0, "share_with_under_four_bonds": 0.0}, "largest_force_left_ev_angstrom": 0.047, "quench_ps": 13.8, "structure_from_learned_potential": {"lattice_angstrom": [[11.782, 0.0, 0.0], [0.0, 11.782, 0.0], [0.0, 0.0, 33.617]], "sites_fractional": [["Ga", 0.0167, 0.0361, 0.4381], ["In", 0.2563, 0.2392, 0.437], ["Ga", 0.0074, 0.5152, 0.4414], ["In", 0.2219, 0.7451, 0.4326], ["Ga", 0.5255, 0.0215, 0.4393], ["In", 0.7422, 0.2477, 0.4532], ["Ga", 0.5142, 0.5169, 0.4359], ["In", 0.7388, 0.7405, 0.4303], ["As", 0.1216, 0.3806, 0.3989], ["As", 0.3954, 0.1243, 0.3931], ["As", 0.1055, 0.8884, 0.3929], ["As", 0.3845, 0.6359, 0.3946], ["As", 0.619, 0.3705, 0.3978], ["As", 0.8813, 0.1454, 0.3983], ["As", 0.6125, 0.8802, 0.3926], ["As", 0.8883, 0.6209, 0.393], ["Ga", 0.0027, 0.2548, 0.3519], ["In", 0.2537, 0.0016, 0.3497], ["Ga", 0.9984, 0.7514, 0.3494], ["In", 0.2525, 0.5021, 0.3511], ["Ga", 0.5052, 0.2553, 0.35], ["In", 0.7569, 0.0077, 0.3519], ["Ga", 0.5004, 0.7538, 0.349], ["In", 0.7472, 0.4952, 0.3508], ["As", 0.1151, 0.125, 0.3067], ["As", 0.385, 0.375, 0.3067], ["As", 0.1151, 0.625, 0.3067], ["As", 0.385, 0.875, 0.3067], ["As", 0.6151, 0.125, 0.3067], ["As", 0.885, 0.375, 0.3067], ["As", 0.6151, 0.625, 0.3067], ["As", 0.885, 0.875, 0.3067], ["Ga", 0.0, 0.0, 0.2628], ["In", 0.25, 0.25, 0.2628], ["Ga", 0.0, 0.5, 0.2628], ["In", 0.25, 0.75, 0.2628], ["Ga", 0.5, 0.0, 0.2628], ["In", 0.75, 0.25, 0.2628], ["Ga", 0.5, 0.5, 0.2628], ["In", 0.75, 0.75, 0.2628], ["As", 0.1151, 0.375, 0.219], ["As", 0.385, 0.125, 0.219], ["As", 0.1151, 0.875, 0.219], ["As", 0.385, 0.625, 0.219], ["As", 0.6151, 0.375, 0.219], ["As", 0.885, 0.125, 0.219], ["As", 0.6151, 0.875, 0.219], ["As", 0.885, 0.625, 0.219], ["Ga", 0.0, 0.25, 0.1752], ["In", 0.25, 0.0, 0.1752], ["Ga", 0.0, 0.75, 0.1752], ["In", 0.25, 0.5, 0.1752], ["Ga", 0.5, 0.25, 0.1752], ["In", 0.75, 0.0, 0.1752], ["Ga", 0.5, 0.75, 0.1752], ["In", 0.75, 0.5, 0.1752], ["As", 0.1151, 0.125, 0.1314], ["As", 0.385, 0.375, 0.1314], ["As", 0.1151, 0.625, 0.1314], ["As", 0.385, 0.875, 0.1314], ["As", 0.6151, 0.125, 0.1314], ["As", 0.885, 0.375, 0.1314], ["As", 0.6151, 0.625, 0.1314], ["As", 0.885, 0.875, 0.1314], ["Ga", 0.9983, 0.9998, 0.0887], ["In", 0.2534, 0.2526, 0.088], ["Ga", 0.0001, 0.4994, 0.0864], ["In", 0.253, 0.7474, 0.0885], ["Ga", 0.508, 0.9971, 0.0865], ["In", 0.7527, 0.2478, 0.0872], ["Ga", 0.4969, 0.5, 0.0887], ["In", 0.7487, 0.751, 0.0863], ["As", 0.1303, 0.3868, 0.0428], ["As", 0.4003, 0.1338, 0.045], ["As", 0.118, 0.8754, 0.0467], ["As", 0.3814, 0.6231, 0.0418], ["As", 0.6217, 0.3879, 0.0468], ["As", 0.8803, 0.1129, 0.0417], ["As", 0.623, 0.8762, 0.0371], ["As", 0.8831, 0.6275, 0.0405], ["Ga", 0.0259, 0.2304, 0.0108], ["In", 0.2465, 0.0173, 0.0102], ["Ga", 0.0031, 0.7611, 0.0003], ["In", 0.2292, 0.5465, 0.9906], ["Ga", 0.5063, 0.2736, 0.0028], ["In", 0.7893, 0.9606, 0.9887], ["Ga", 0.5053, 0.7358, 0.9993], ["In", 0.7189, 0.5323, 0.9984], ["O", 0.7265, 0.7233, 0.7003], ["La", 0.9589, 0.9677, 0.6056], ["Al", 0.9122, 0.166, 0.6967], ["O", 0.9293, 0.8658, 0.9684], ["Al", 0.752, 0.7579, 0.5701], ["O", 0.5879, 0.1686, 0.5509], ["O", 0.9455, 0.695, 0.816], ["O", 0.6529, 0.2983, 0.8746], ["La", 0.6065, 0.4968, 0.7213], ["O", 0.1687, 0.4582, 0.7352], ["O", 0.5725, 0.697, 0.7725], ["O", 0.3623, 0.1506, 0.7166], ["O", 0.4399, 0.1239, 0.8299], ["O", 0.299, 0.0042, 0.9514], ["La", 0.7862, 0.4608, 0.8568], ["La", 0.5883, 0.7398, 0.904], ["O", 0.421, 0.7762, 0.9556], ["O", 0.4114, 0.7085, 0.6393], ["La", 0.0951, 0.8254, 0.6867], ["La", 0.7537, 0.547, 0.508], ["O", 0.8042, 0.791, 0.4838], ["O", 0.8782, 0.1443, 0.5926], ["La", 0.4814, 0.3186, 0.5181], ["O", 0.5603, 0.0624, 0.7637], ["O", 0.1816, 0.3868, 0.5361], ["O", 0.0945, 0.2078, 0.6299], ["O", 0.733, 0.0301, 0.9345], ["La", 0.3492, 0.035, 0.7721], ["Al", 0.3674, 0.8898, 0.9276], ["O", 0.894, 0.2824, 0.6638], ["La", 0.7434, 0.2803, 0.5634], ["O", 0.5628, 0.3168, 0.7328], ["O", 0.433, 0.8737, 0.7356], ["O", 0.1962, 0.4772, 0.9323], ["O", 0.4417, 0.7373, 0.8454], ["O", 0.2539, 0.8439, 0.8084], ["La", 0.0653, 0.5251, 0.7981], ["La", 0.5819, 0.1447, 0.7001], ["La", 0.2689, 0.0121, 0.5015], ["La", 0.0537, 0.8756, 0.7987], ["O", 0.1729, 0.9631, 0.6315], ["O", 0.2107, 0.2046, 0.7865], ["La", 0.1917, 0.1162, 0.6794], ["O", 0.6765, 0.4703, 0.5633], ["La", 0.6001, 0.2238, 0.804], ["O", 0.9689, 0.8263, 0.7397], ["O", 0.1603, 0.1255, 0.5532], ["La", 0.5482, 0.1066, 0.901], ["O", 0.4274, 0.4832, 0.4802], ["O", 0.9536, 0.3553, 0.5793], ["O", 0.7591, 0.4459, 0.9469], ["O", 0.3464, 0.2028, 0.4891], ["O", 0.6821, 0.4929, 0.7943], ["Al", 0.957, 0.2505, 0.6175], ["O", 0.9023, 0.8196, 0.6533], ["La", 0.539, 0.5905, 0.5932], ["La", 0.8208, 0.9252, 0.7127], ["O", 0.1285, 0.1346, 0.9835], ["O", 0.3852, 0.6585, 0.5485], ["O", 0.5567, 0.4802, 0.6536], ["O", 0.8904, 0.575, 0.6546], ["O", 0.6081, 0.6466, 0.9701], ["O", 0.1762, 0.1686, 0.8916], ["La", 0.0014, 0.7735, 0.5117], ["La", 0.3383, 0.3451, 0.7393], ["O", 0.908, 0.6057, 0.8908], ["O", 0.4399, 0.3582, 0.8011], ["La", 0.5012, 0.069, 0.5995], ["Al", 0.2288, 0.049, 0.5915], ["O", 0.2578, 0.8543, 0.8943], ["O", 0.4079, 0.2434, 0.908], ["O", 0.22, 0.7123, 0.7193], ["O", 0.1082, 0.6264, 0.4611], ["La", 0.8218, 0.9846, 0.8727], ["O", 0.6517, 0.092, 0.4593], ["O", 0.8442, 0.1935, 0.5054], ["O", 0.4183, 0.5395, 0.7311], ["O", 0.9384, 0.3953, 0.8146], ["O", 0.0849, 0.8808, 0.5592], ["O", 0.9448, 0.1107, 0.9004], ["O", 0.6101, 0.5581, 0.8787], ["La", 0.9729, 0.4981, 0.9419], ["La", 0.2461, 0.551, 0.5099], ["La", 0.995, 0.4378, 0.6986], ["O", 0.9686, 0.037, 0.6768], ["La", 0.5378, 0.8031, 0.6792], ["O", 0.7586, 0.7882, 0.8676], ["O", 0.9678, 0.9654, 0.4834], ["La", 0.8053, 0.2427, 0.9395], ["O", 0.1265, 0.4583, 0.6414], ["La", 0.0202, 0.2486, 0.8527], ["O", 0.0279, 0.2126, 0.7274], ["La", 0.7932, 0.6746, 0.7698], ["O", 0.8034, 0.8978, 0.5644], ["O", 0.0083, 0.0746, 0.8055], ["O", 0.9096, 0.3526, 0.8948], ["O", 0.9657, 0.315, 0.9707], ["O", 0.616, 0.6242, 0.4583], ["Al", 0.9035, 0.7343, 0.8653], ["O", 0.9268, 0.55, 0.7463], ["O", 0.3344, 0.9646, 0.5665], ["O", 0.7623, 0.8762, 0.7775], ["O", 0.3474, 0.3665, 0.6638], ["O", 0.4936, 0.9222, 0.9015], ["La", 0.7822, 0.9937, 0.5034], ["O", 0.5548, 0.2323, 0.6362], ["La", 0.2456, 0.7768, 0.5861], ["O", 0.4602, 0.9481, 0.4817], ["O", 0.9349, 0.454, 0.4843], ["O", 0.0883, 0.6504, 0.9752], ["La", 0.0347, 0.2593, 0.5181], ["O", 0.1564, 0.0102, 0.7423], ["La", 0.3171, 0.2707, 0.8464], ["O", 0.4317, 0.3922, 0.5862], ["O", 0.8672, 0.6668, 0.5553], ["Al", 0.0907, 0.1323, 0.7665], ["O", 0.6701, 0.3561, 0.4956], ["Al", 0.2936, 0.7693, 0.8535], ["O", 0.7035, 0.7192, 0.6188], ["O", 0.1595, 0.4107, 0.8527], ["La", 0.2513, 0.267, 0.9479], ["O", 0.5769, 0.9749, 0.6561], ["O", 0.6006, 0.236, 0.9606], ["Al", 0.2401, 0.5104, 0.8811], ["La", 0.3643, 0.7174, 0.7643], ["O", 0.2698, 0.7961, 0.4897], ["O", 0.9868, 0.863, 0.8696], ["La", 0.2329, 0.3268, 0.6013], ["O", 0.1256, 0.6457, 0.5513], ["Al", 0.4786, 0.3607, 0.6369], ["O", 0.3195, 0.1425, 0.6179], ["O", 0.6291, 0.717, 0.5424], ["La", 0.5049, 0.5444, 0.8223], ["La", 0.4794, 0.7538, 0.4975], ["Al", 0.8099, 0.6998, 0.6564], ["O", 0.2224, 0.6359, 0.8526], ["La", 0.0031, 0.5576, 0.5978], ["La", 0.2729, 0.5702, 0.6741], ["O", 0.3824, 0.4653, 0.8775], ["O", 0.3997, 0.3676, 0.9782], ["O", 0.1446, 0.6947, 0.6372], ["O", 0.6656, 0.0555, 0.8424], ["La", 0.1053, 0.9971, 0.9169], ["La", 0.5335, 0.4074, 0.9218], ["O", 0.1272, 0.1298, 0.4615], ["O", 0.7813, 0.1222, 0.716], ["La", 0.5928, 0.8997, 0.8016]]}, "structure_after_r2scan": {"lattice_angstrom": [[11.782, 0.0, 0.0], [0.0, 11.782, 0.0], [0.0, 0.0, 33.617]], "sites_fractional": [["Ga", 0.0111, 0.0249, 0.4378], ["In", 0.2496, 0.2287, 0.4387], ["Ga", 0.9972, 0.5113, 0.4395], ["In", 0.2164, 0.7363, 0.433], ["Ga", 0.5196, 0.0103, 0.4388], ["In", 0.736, 0.236, 0.4534], ["Ga", 0.5067, 0.507, 0.4347], ["In", 0.7304, 0.732, 0.4303], ["As", 0.1172, 0.3737, 0.3996], ["As", 0.3928, 0.1228, 0.3933], ["As", 0.1046, 0.8824, 0.3925], ["As", 0.3811, 0.6324, 0.394], ["As", 0.6166, 0.3638, 0.3974], ["As", 0.8799, 0.1417, 0.3981], ["As", 0.6106, 0.8751, 0.3912], ["As", 0.884, 0.6213, 0.3912], ["Ga", 0.0007, 0.2516, 0.352], ["In", 0.2524, 0.9999, 0.3504], ["Ga", 0.9967, 0.7499, 0.349], ["In", 0.2484, 0.4975, 0.3519], ["Ga", 0.5025, 0.2523, 0.35], ["In", 0.7554, 0.0057, 0.3523], ["Ga", 0.4975, 0.7505, 0.3488], ["In", 0.7436, 0.4914, 0.351], ["As", 0.1151, 0.125, 0.3067], ["As", 0.385, 0.375, 0.3067], ["As", 0.1151, 0.625, 0.3067], ["As", 0.385, 0.875, 0.3067], ["As", 0.6151, 0.125, 0.3067], ["As", 0.885, 0.375, 0.3067], ["As", 0.6151, 0.625, 0.3067], ["As", 0.885, 0.875, 0.3067], ["Ga", 0.0, 0.0, 0.2628], ["In", 0.25, 0.25, 0.2628], ["Ga", 0.0, 0.5, 0.2628], ["In", 0.25, 0.75, 0.2628], ["Ga", 0.5, 0.0, 0.2628], ["In", 0.75, 0.25, 0.2628], ["Ga", 0.5, 0.5, 0.2628], ["In", 0.75, 0.75, 0.2628], ["As", 0.1151, 0.375, 0.219], ["As", 0.385, 0.125, 0.219], ["As", 0.1151, 0.875, 0.219], ["As", 0.385, 0.625, 0.219], ["As", 0.6151, 0.375, 0.219], ["As", 0.885, 0.125, 0.219], ["As", 0.6151, 0.875, 0.219], ["As", 0.885, 0.625, 0.219], ["Ga", 0.0, 0.25, 0.1752], ["In", 0.25, 0.0, 0.1752], ["Ga", 0.0, 0.75, 0.1752], ["In", 0.25, 0.5, 0.1752], ["Ga", 0.5, 0.25, 0.1752], ["In", 0.75, 0.0, 0.1752], ["Ga", 0.5, 0.75, 0.1752], ["In", 0.75, 0.5, 0.1752], ["As", 0.1151, 0.125, 0.1314], ["As", 0.385, 0.375, 0.1314], ["As", 0.1151, 0.625, 0.1314], ["As", 0.385, 0.875, 0.1314], ["As", 0.6151, 0.125, 0.1314], ["As", 0.885, 0.375, 0.1314], ["As", 0.6151, 0.625, 0.1314], ["As", 0.885, 0.875, 0.1314], ["Ga", 0.9978, 0.9982, 0.0887], ["In", 0.2532, 0.2529, 0.0877], ["Ga", 0.9997, 0.4994, 0.0862], ["In", 0.2544, 0.7457, 0.0884], ["Ga", 0.508, 0.9961, 0.0863], ["In", 0.7539, 0.2458, 0.0868], ["Ga", 0.4977, 0.4984, 0.089], ["In", 0.7466, 0.7522, 0.0856], ["As", 0.1275, 0.3854, 0.0433], ["As", 0.3967, 0.1294, 0.0454], ["As", 0.1144, 0.8705, 0.0478], ["As", 0.378, 0.6141, 0.043], ["As", 0.6191, 0.3834, 0.0474], ["As", 0.8761, 0.1055, 0.0421], ["As", 0.6182, 0.8749, 0.0364], ["As", 0.8796, 0.6238, 0.0412], ["Ga", 0.0199, 0.2278, 0.0126], ["In", 0.2397, 0.0133, 0.0114], ["Ga", 0.0014, 0.7554, 0.0011], ["In", 0.2274, 0.5412, 0.9902], ["Ga", 0.5015, 0.2687, 0.0037], ["In", 0.7864, 0.9545, 0.9867], ["Ga", 0.4997, 0.7282, 0.0008], ["In", 0.716, 0.5258, 0.9985], ["O", 0.7098, 0.703, 0.6996], ["La", 0.9442, 0.949, 0.6053], ["Al", 0.8991, 0.1473, 0.6966], ["O", 0.9321, 0.864, 0.9695], ["Al", 0.7389, 0.7426, 0.5699], ["O", 0.5777, 0.1536, 0.5514], ["O", 0.9324, 0.6791, 0.8168], ["O", 0.6468, 0.2876, 0.8762], ["La", 0.5867, 0.4851, 0.7229], ["O", 0.1532, 0.4404, 0.7356], ["O", 0.557, 0.6709, 0.7695], ["O", 0.3435, 0.1334, 0.7182], ["O", 0.4269, 0.1109, 0.8312], ["O", 0.2862, 0.9858, 0.9534], ["La", 0.7787, 0.45, 0.8576], ["La", 0.5882, 0.7321, 0.9056], ["O", 0.4063, 0.758, 0.9585], ["O", 0.3968, 0.6897, 0.64], ["La", 0.0757, 0.8038, 0.6857], ["La", 0.7413, 0.5342, 0.5076], ["O", 0.7922, 0.7796, 0.4842], ["O", 0.8712, 0.1274, 0.5907], ["La", 0.472, 0.3057, 0.5192], ["O", 0.5455, 0.0502, 0.7651], ["O", 0.1746, 0.3646, 0.5347], ["O", 0.083, 0.1875, 0.6299], ["O", 0.7276, 0.0189, 0.9329], ["La", 0.3333, 0.0198, 0.7744], ["Al", 0.3565, 0.8723, 0.93], ["O", 0.8818, 0.2621, 0.6632], ["La", 0.7341, 0.2662, 0.5631], ["O", 0.5473, 0.3011, 0.7339], ["O", 0.4216, 0.8578, 0.7397], ["O", 0.1887, 0.4707, 0.9326], ["O", 0.4343, 0.7324, 0.8441], ["O", 0.2401, 0.8327, 0.8091], ["La", 0.0551, 0.5105, 0.7972], ["La", 0.566, 0.1286, 0.7017], ["La", 0.2649, 0.9953, 0.5018], ["La", 0.0411, 0.8612, 0.7974], ["O", 0.1607, 0.942, 0.6318], ["O", 0.1909, 0.1908, 0.7901], ["La", 0.1768, 0.0951, 0.6806], ["O", 0.6645, 0.4537, 0.5634], ["La", 0.5861, 0.2131, 0.8044], ["O", 0.9507, 0.808, 0.7393], ["O", 0.1511, 0.1032, 0.5539], ["La", 0.5415, 0.0912, 0.9027], ["O", 0.419, 0.4713, 0.4783], ["O", 0.9451, 0.3384, 0.5796], ["O", 0.7501, 0.4382, 0.9473], ["O", 0.3422, 0.1866, 0.4895], ["O", 0.6703, 0.4735, 0.7969], ["Al", 0.9469, 0.2325, 0.6173], ["O", 0.8837, 0.8014, 0.6526], ["La", 0.5274, 0.5732, 0.594], ["La", 0.8021, 0.9086, 0.7114], ["O", 0.1243, 0.1325, 0.9861], ["O", 0.3727, 0.6385, 0.5479], ["O", 0.5419, 0.4644, 0.6546], ["O", 0.8772, 0.5575, 0.6546], ["O", 0.609, 0.6466, 0.9723], ["O", 0.1687, 0.158, 0.8942], ["La", 0.9917, 0.7559, 0.5111], ["La", 0.3229, 0.3282, 0.7403], ["O", 0.8955, 0.5996, 0.893], ["O", 0.4263, 0.3477, 0.8021], ["La", 0.4919, 0.0534, 0.6009], ["Al", 0.2193, 0.0286, 0.5926], ["O", 0.2495, 0.8396, 0.8953], ["O", 0.402, 0.2295, 0.9107], ["O", 0.204, 0.6967, 0.7199], ["O", 0.1026, 0.6175, 0.4597], ["La", 0.8188, 0.9803, 0.8672], ["O", 0.6465, 0.0796, 0.4584], ["O", 0.8371, 0.1811, 0.5047], ["O", 0.3973, 0.5237, 0.7308], ["O", 0.9299, 0.3815, 0.8157], ["O", 0.0693, 0.8611, 0.5594], ["O", 0.9373, 0.1001, 0.9011], ["O", 0.6023, 0.5511, 0.8801], ["La", 0.9676, 0.49, 0.9419], ["La", 0.2341, 0.5309, 0.5089], ["La", 0.9816, 0.4188, 0.6982], ["O", 0.955, 0.0177, 0.677], ["La", 0.5197, 0.7838, 0.6819], ["O", 0.7514, 0.7828, 0.8679], ["O", 0.9594, 0.9528, 0.4822], ["La", 0.7993, 0.2334, 0.9396], ["O", 0.1127, 0.4386, 0.6415], ["La", 0.0154, 0.2381, 0.8535], ["O", 0.0135, 0.1944, 0.7277], ["La", 0.7823, 0.6589, 0.7688], ["O", 0.785, 0.8843, 0.5647], ["O", 0.9879, 0.0612, 0.8071], ["O", 0.9062, 0.3447, 0.8963], ["O", 0.9527, 0.3109, 0.9739], ["O", 0.6084, 0.6147, 0.4568], ["Al", 0.8941, 0.7248, 0.8657], ["O", 0.9163, 0.5335, 0.7462], ["O", 0.325, 0.9456, 0.5672], ["O", 0.7435, 0.8588, 0.7765], ["O", 0.3339, 0.3488, 0.6644], ["O", 0.4848, 0.9067, 0.9058], ["La", 0.7726, 0.9794, 0.5032], ["O", 0.5409, 0.2151, 0.6376], ["La", 0.2344, 0.7571, 0.5858], ["O", 0.4547, 0.931, 0.4799], ["O", 0.9158, 0.4601, 0.4814], ["O", 0.0857, 0.6441, 0.9767], ["La", 0.029, 0.2303, 0.5205], ["O", 0.1391, 0.9952, 0.7454], ["La", 0.3089, 0.2571, 0.8486], ["O", 0.4199, 0.375, 0.5873], ["O", 0.8555, 0.6541, 0.5551], ["Al", 0.0736, 0.118, 0.7683], ["O", 0.6592, 0.3412, 0.4952], ["Al", 0.2859, 0.7595, 0.8536], ["O", 0.6894, 0.6988, 0.6179], ["O", 0.1514, 0.4001, 0.8535], ["La", 0.2452, 0.2603, 0.9489], ["O", 0.5636, 0.956, 0.6587], ["O", 0.5962, 0.2251, 0.9627], ["Al", 0.233, 0.4997, 0.881], ["La", 0.3464, 0.6995, 0.7653], ["O", 0.259, 0.7867, 0.4902], ["O", 0.9796, 0.8513, 0.8693], ["La", 0.2216, 0.3088, 0.6023], ["O", 0.1149, 0.6262, 0.5502], ["Al", 0.4657, 0.344, 0.638], ["O", 0.3081, 0.1231, 0.6191], ["O", 0.6169, 0.7012, 0.542], ["La", 0.4959, 0.5329, 0.8238], ["La", 0.4694, 0.7356, 0.4978], ["Al", 0.7934, 0.68, 0.6559], ["O", 0.2201, 0.6235, 0.8515], ["La", 0.9908, 0.5422, 0.5978], ["La", 0.2593, 0.5523, 0.6742], ["O", 0.3743, 0.4521, 0.8794], ["O", 0.3955, 0.3645, 0.9798], ["O", 0.1287, 0.6752, 0.6365], ["O", 0.6515, 0.0432, 0.843], ["La", 0.0955, 0.9839, 0.9178], ["La", 0.5286, 0.396, 0.9224], ["O", 0.1228, 0.1162, 0.4616], ["O", 0.7678, 0.105, 0.7157], ["La", 0.5764, 0.8846, 0.8023]]}, "definitions": "The barrier for holes is the channel's valence edge less the insulator's, and that for electrons is the insulator's conduction edge less the channel's. By our own rule, the glass's valence edge passes over one filled level for every 20 anions, which in oxides usually puts it 0.2 to 0.7 eV under the highest, and with nitrogen can put it further. Its conduction edge passes over up to as many empty levels that are spread over fewer than ten atoms.", "run_times": ["r²SCAN and HSE06 on the channel's crystal in our DFT code (8 atoms): 279 s on 16 vCPUs (AMD EPYC).", "melt, quench and vibrations of the glass with PET-MAD, 6 runs (100 atoms): 1,351 to 2,062 s each on 4 vCPUs (AMD EPYC).", "r²SCAN relaxation of the glass in our DFT code, 6 runs (100 atoms): 191 to 629 s each on 16 vCPUs (AMD EPYC, Intel Xeon).", "levels of the glass in our DFT code, once with HSE06 and twice with dielectric-dependent PBE0, 6 runs (100 atoms): 270 to 634 s each on 16 vCPUs (AMD EPYC, Intel Xeon).", "melt and quench of the insulator on the channel with PET-MAD, 10 runs (235 atoms): 1,203 to 5,766 s each on 16 vCPUs (AMD EPYC).", "r²SCAN relaxation of the stack in our DFT code, 10 runs (235 atoms): 320 to 634 s each on 16 vCPUs (AMD EPYC, Intel Xeon)."]}